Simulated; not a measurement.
{"formula": "Ba2Sc2O5", "space_group": "Pbam", "property": "Bader charges", "method": {"name": "r²SCAN, with Bader's analysis of the density", "program": "our DFT code", "known_error": "In our tests on over 100 crystals, our DFT code's and VASP's mean charges of an element differed by 0.01 e in the median, and by about 0.3 e at most, in perchlorates, where our DFT code's match a calculation with all the electrons."}, "notes": ["A Bader charge is not an oxidation state: in a salt it's usually smaller, and in an alloy it also counts how the atoms share the space.", "Our own script averages the atoms' charges, and gives any maximum of the density on a bond between two like atoms of a non-metal or metalloid to those atoms.", "The remaining notes are on the crystal's structure and ground state.", "The gap in r²SCAN is typically 20 to 30% too narrow, by our tests."], "structure": {"cell": {"a": 5.967, "b": 11.801, "c": 3.999}, "sites": [["Ba", "4g", 0.2341, 0.1263, 0], ["Sc", "4h", 0.2365, 0.8674, 0.5], ["O", "2b", 0, 0, 0.5], ["O", "4g", 0.1932, 0.4011, 0], ["O", "4h", 0.0208, 0.7417, 0.5]], "relaxed_in": "r²SCAN", "starting_structure": "a calculated one from the Materials Project"}, "values": {"mean_charges_e": {"Ba": 1.53, "Sc": 2.01, "O": -1.42}, "mean_basin_volumes_Å3": {"Ba": 23.2, "Sc": 9.4, "O": 15.1}}, "ground_state": {"method": "r²SCAN", "program": "our DFT code", "energy_above_hull_meV_per_atom": 18, "magnetic_order": "none"}, "run_times": {"this_property": ["Our DFT code, r²SCAN single point with Bader charges (18 atoms, 140 k-points): 29 s on 4 vCPUs (Intel Xeon)."]}}